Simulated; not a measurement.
{"film": "amorphous In–Ga–Zn oxide (In:Ga:Zn = 2:1:3)", "defect": "an oxygen vacancy", "series": "Oxygen vacancies in amorphous In–Ga–Zn oxide (In:Ga:Zn = 2:1:3), from site to site", "method": "Plane-wave PAW DFT in our DFT code, at the one k-point (¼, ¼, ¼) and at the film's own fixed lattice. r²SCAN found the structures, with the middle of a smooth cutoff at 330 eV in the searches and then at 540 eV. HSE06, DD-PBE0 and HISS are single points at those structures, at 510 eV. DD-PBE0 has 1/ε∞ = 0.26 of exact exchange, by the film's calculated ε∞, and HISS is a double range-separated hybrid. An even number of electrons was relaxed without spin, and then tested for a lower magnetic state in r²SCAN, but in the hybrids only at saddles with a narrow gap. \"HSE06, relaxed\" is no single point, but has each structure converged again in HSE06. At each charge DFT relaxed starting structures about the site, and for a full shell that stayed there a learned potential proposed more. The lowest form at the site was taken, which needn't be the lowest in the cell. Where hops were searched, it then settled, step by step, into any lower minimum that it reaches with its electrons kept, either over less than 0.2 eV or, if that minimum is no hop away, by a way no higher than its lowest hop. Values are for the settled form unless they say otherwise. A vacancy lies at that O site of the perfect film which is left over when all O are matched to those by the least movement, so it can move while trapped electrons stay on some of the same metals. An ionised one often settles at another site, and its main level then includes that move. Annealing, which wasn't done, would let an ionised one find lower sites and the glass close up further about it, and so raise its levels. A formation energy has the Fermi level at the conduction edge, counts O from ½O₂ and H from ½H₂ at rest, and has Kumagai and Oba's correction for a charge's images. A level (q/q′) is the Fermi level at which those charges tie. Levels are counted from the same method's conduction edge in the perfect cell, with its atoms at rest, so a negative one is in the gap and a positive one in the band. That edge is at Γ, from a 2×2×2 mesh. Electrons that spread over more than a quarter of the atoms are the band's, and give no value. Atoms' shares and charges, lengths and harmonic wavenumbers are r²SCAN's. A free energy adds the ideal gas and three modes for each atom that comes or goes, and no other change in the film's vibrations or edges. To see whether the glass itself had relaxed, each full shell's form was undone, with any missing O put back in the best of up to 25 holes. A form one hop away wasn't, and may include such a gain. It's the end of one of the lowest few hops, and others may end lower. In, Ga and Zn count as bonded to O within 2.65, 2.35 and 2.5 Å, and to H within 2.45, 2.2 and 2.25. A bond to O is broken or made if it passes that by 0.15 Å on both sides. Coordinates are in Å from the O, the vacant site, the H or the middle of two H.", "film's_making": "The film is modelled by 7 cubic, periodic and stoichiometric cells of 162 atoms, with no surface and no hydrogen of their own. A learned potential cooled each from a melt, at 10 K/ps from 1,900 to 700 K, at no pressure. 3 more of this film's cells were dropped for beginning to crystallise. r²SCAN relaxed the cells to zero pressure, though a cube keeps a shear stress of about 1 GPa, and aged them: it put a vacancy (neutral, and +2) or a proton at each O, or a hydride beside each metal atom, relaxed, undid that and relaxed again, and kept any form that was over 0.04 eV lower with no O–O or metal–metal bond. A wider search can still find lower ones. A sputtered or ALD film isn't made so, and its structure may differ.", "known_errors": "At 34 sites r²SCAN's search was repeated with twice the effort and another seed. Of their 60 forms, 49 kept their energy within 0.05 eV. Seven came out lower, by up to 0.4 eV (about 30% of r²SCAN's gap), and four higher, by up to 0.75. Forms in five compositions were relaxed again in cells eight times as large, in r²SCAN at the lower cutoff and with no new search. Some bare vacancies then gave their electrons to the band, and fell by 0.4 to 1.5 eV (30% of r²SCAN's gap or more), so the small cell can hold forms that a film wouldn't. They were all three neutral ones whose filled level lay within 0.3 eV of the conduction edge, three of 13 from there to 0.7, and seven of nine at +1 within 0.6, but none of 13 deeper forms. With electrons kept at the defect, 39 levels moved by 0.05 eV (root mean square; 4% of that gap), and 81 formation energies by 0.06, but 20 others, in which more than five atoms move over 0.5 Å, by 0.18 (15%). At the same structures, 16 r²SCAN levels differed in VASP by 0.04 eV, and 40 formation energies by 0.07 (root mean squares; 3 and 5% of the gap). From each method's conduction edge, 29 levels lay on average 0.57 eV higher in r²SCAN than in the RPA with G₀W₀'s edge, and 0.40 higher in HSE06 (19 and 14% of G₀W₀'s gap). DD-PBE0's and HISS's differed from the RPA's by 2 and 5% of it (root mean squares), though their gaps are 17% wider. Where the ionised vacancy barely stays at its site, how far it settles depends on the search. ", "lab_check": "We found no measured thermodynamic level or formation energy of this defect in an amorphous film, so those and their trends with composition are unchecked. In crystalline ZnO, each method makes the vacancy deep, with no stable +1 charge, as is observed. Its filled level's depth there was 32% (1.0 eV) less than its absorption peak's energy in HSE06, which misses our bar of 0.8 eV, and 9 to 11% less in DD-PBE0 and HISS. With no bar set, 53 neutral vacancies' filled levels in amorphous InGaZnO₄ were compared with the mean optical depths of states in two sorts of transistor, which were put down to vacancies only by comparison with DFT. On average HSE06's were 17 and 31% too shallow, DD-PBE0's 36 and 13% too deep, and HISS's within 15%. HSE06's gap of amorphous InGaZnO₄ is 21% under measured ones, and DD-PBE0's and HISS's are 8 to 9% over.", "cell": {"atoms": "In24 Ga12 Zn36 O90", "side_Å": 12.63, "film's_density_g/cm³": 6.06}, "site": "cell 2, site 126 (In2Zn2), an O that was chosen at random, apart from its cell's others", "that_O_in_the_perfect_film": {"its_metals_(and_how_many_O_each_has)": "Zn at 1.96 Å (4 O), In at 2.01 Å (5 O), Zn at 2.05 Å (4 O), In at 2.18 Å (6 O)", "Bader_charge_e": -1.29, "electron's_potential_energy_over_the_mean_at_O_eV": 0.1, "atoms_within_3.5_Å_xyz": "O 0.00 0.00 0.00; Zn -1.07 -0.77 1.46; In 1.05 -1.30 -1.12; Zn 1.33 0.73 1.38; In -0.97 1.91 -0.37; O -2.07 0.94 1.29; O 0.56 -0.61 2.64; O 0.26 2.33 1.78; O 0.35 2.22 -1.99; O 2.90 0.74 0.31; O -1.99 1.02 -2.09; O -0.10 -0.67 -2.99; O 2.47 -2.03 0.57; O -1.72 -2.56 1.50"}, "cell's_gap_eV": {"r²SCAN": 1.14, "HSE06": 2.24, "DD-PBE0": 3.03, "HISS": 3.15, "HSE06, relaxed": 2.3}, "calculated_static_permittivity_in_the_correction": 14.4, "charges": [{"charge": "+2", "starting_structures": "29, of which 7 went to another place or bonding", "has_settled_at_another_O_site": {"its_metals_(and_how_many_O_each_has)": "Zn at 1.90 Å (4 O), Zn at 1.99 Å (5 O), In at 2.18 Å (5 O), Ga at 2.19 Å (5 O)", "Bader_charge_e": -1.29, "electron's_potential_energy_over_the_mean_at_O_eV": 0.5}, "from_the_chosen_site_Å": 3.01, "film's_change": {"furthest_move": "O by 2.63 Å", "move_over_0.5_Å": "3 O and 1 Ga", "bonds_broken": "1 In–O, 2 Ga–O and 3 Zn–O", "bonds_made": "2 In–O, 1 Ga–O and 3 Zn–O"}, "atoms_within_3.5_Å_xyz": "Zn -1.58 0.22 1.35; Zn 0.89 1.85 0.56; O 0.92 1.42 -1.31; In 1.59 -1.65 0.72; O -0.17 1.36 2.09; Ga 1.28 -0.21 -2.21; O -0.33 -2.57 0.23; O -2.56 -0.52 -0.21; O 2.21 -1.41 -1.15; O 2.62 0.68 0.99; In -1.72 -1.92 -1.44; O -0.13 -1.47 -2.65; O 0.74 -1.47 2.55", "formation_energy_eV": {"r²SCAN": 1.63, "HSE06": 1.8, "DD-PBE0": 2.51, "HISS": 2.83, "HSE06, relaxed": 1.85}, "of_which_the_images'_correction_in_r²SCAN_eV": 0.35, "formation_energy_at_the_chosen_site,_before_it_settles_eV": {"r²SCAN": 2.95, "HSE06": 3.09, "DD-PBE0": 3.8, "HISS": 4.07, "HSE06, relaxed": 3.14}}, {"charge": "+1", "starting_structures": "4", "trapped_electrons": {"of_the_highest_filled_level": "In with 5 O has 23% (and gains 0.41 e), Zn with 3 O has 14% (and gains 0.18 e)", "closest_of_those_metals": "In–Zn at 2.97 Å, against 3.38 in the perfect film"}, "film's_change": {"furthest_move": "O by 0.75 Å", "move_over_0.5_Å": "3 O and 1 In", "bonds_broken": "1 In–O and 2 Zn–O", "bonds_made": "2 In–O and 1 Zn–O"}, "trapped_electrons'_Kohn–Sham_level_eV": {"r²SCAN": -0.5, "HSE06": -1.07, "DD-PBE0": -1.81, "HISS": -1.65, "HSE06, relaxed": -1.11}, "formation_energy_eV": {"r²SCAN": 2.99, "HSE06": 2.99, "DD-PBE0": 3.36, "HISS": 3.71, "HSE06, relaxed": 3.02}, "of_which_the_images'_correction_in_r²SCAN_eV": 0.08}, {"charge": "0", "starting_structures": "35", "trapped_electrons": {"of_the_highest_filled_level": "In with 3 O has 22% (and gains 0.72 e), Zn with 3 O has 16% (and gains 0.33 e)", "closest_of_those_metals": "In–Zn at 2.61 Å, against 3.38 in the perfect film"}, "film's_change": {"furthest_move": "O by 0.76 Å", "move_over_0.5_Å": "1 O and 1 In", "bonds_broken": "1 In–O and 1 Zn–O", "bonds_made": "1 In–O and 1 Zn–O"}, "atoms_within_3.5_Å_xyz": "Zn -0.80 -0.78 1.16; In 0.98 -1.12 -0.72; O -1.92 0.87 1.10; In -0.92 2.17 -0.36; Zn 1.54 0.94 1.65; O 0.60 1.96 -1.78; O 0.62 -0.51 2.60; O 2.80 0.63 0.23; O 0.20 2.40 1.65; O -0.29 -0.53 -3.07; O -1.71 -2.45 1.56; O 2.55 -2.11 0.68; O -1.98 1.77 -2.13; O 2.45 -0.94 -2.18", "trapped_electrons'_Kohn–Sham_level_eV": {"r²SCAN": -0.45, "HSE06": -1.02, "DD-PBE0": -1.74, "HISS": -1.51, "HSE06, relaxed": -1.1}, "formation_energy_eV": {"r²SCAN": 2.82, "HSE06": 2.54, "DD-PBE0": 2.57, "HISS": 2.91, "HSE06, relaxed": 2.53}}], "level_(+2/0)_from_the_conduction_edge_eV": {"r²SCAN": 0.59, "HSE06": 0.37, "DD-PBE0": 0.03, "HISS": 0.04, "HSE06, relaxed": 0.34}, "stable_charge_at_the_conduction_edge,_before_any_hop": {"r²SCAN": "+2", "HSE06": "+2", "DD-PBE0": "+2", "HISS": "+2", "HSE06, relaxed": "+2"}, "those_methods_agree_on_it": true, "levels_with_every_charge_at_the_chosen_site_eV": {"(+2/0)": {"r²SCAN": -0.07, "HSE06": -0.28, "DD-PBE0": -0.61, "HISS": -0.58, "HSE06, relaxed": -0.31}, "(+2/+1)": {"r²SCAN": 0.04, "HSE06": -0.1, "DD-PBE0": -0.43, "HISS": -0.36, "HSE06, relaxed": -0.12}, "(+1/0)": {"r²SCAN": -0.17, "HSE06": -0.45, "DD-PBE0": -0.79, "HISS": -0.8, "HSE06, relaxed": -0.49}}, "correlation_energy_U_there,_the_second_electron's_level_less_the_first's_eV": {"r²SCAN": -0.21, "HSE06": -0.35, "DD-PBE0": -0.36, "HISS": -0.44, "HSE06, relaxed": -0.37}, "repeats": [{"method": "r²SCAN in VASP 6.6.1, with its usual PAW potentials (In_d, Ga_d, Zn, O and H), at 600 eV and at the same k-point and structures. Where a filled level lies within 0.5 eV of the conduction edge, the lower of a singlet and a triplet is taken. A charged cell's PBEsol start warns of BRMIX, as it begins from neutral atoms. The gases, the alignment, the gap and the edge are VASP's own, the last two from a run at Γ alone.", "cell's_gap_eV": 1.1, "formation_energy_by_charge_eV": {"+2": 1.69, "0": 2.86}, "level_(+2/0)_from_the_conduction_edge_eV": 0.59}], "notes": ["At charge +1, in r²SCAN, the highest filled level lies over the conduction edge or within 0.6 eV of it, so in a larger cell the band may take its electrons."], "note_on_the_runs": "A run of rough relaxations has up to four, with the time of all and the steps of the longest.", "run_times": ["rough r²SCAN relaxations of a search, in our DFT code, 20 runs (161 to 162 atoms): 32 to 392 s each on 8 vCPUs (AMD EPYC, Intel Xeon).", "relaxations with a learned potential, and not DFT, 2 runs (161 atoms): 6 to 8 s each on one shared H100.", "rough r²SCAN relaxations of a search, in our DFT code, 12 runs (161 to 162 atoms): 100 to 1,455 s each on 4 vCPUs (AMD EPYC, Intel Xeon).", "r²SCAN relaxation and single point, in our DFT code, 7 runs (161 to 162 atoms): 129 to 538 s each on 8 vCPUs (AMD EPYC, AMD EPYC 9755, Intel Xeon).", "single points in HSE06, DD-PBE0, HISS, with the search for lower states, in our DFT code, 3 runs (161 atoms): 39 to 140 s each on one H100.", "HSE06 relaxation and single point, in our DFT code, 3 runs (161 atoms): 22 to 73 s each on one H100.", "single points in HSE06, DD-PBE0, HISS, with the search for lower states, in our DFT code, 2 runs (161 to 162 atoms): 574 to 585 s each on 16 vCPUs (AMD EPYC).", "HSE06 relaxation and single point, in our DFT code, 2 runs (161 to 162 atoms): 355 to 906 s each on 16 vCPUs (AMD EPYC, Intel Xeon).", "the molecule O₂ in each method, in our DFT code (2 atoms): 46 s on one H200.", "r²SCAN force constants by finite differences, in our DFT code (162 atoms): 593 s on 8 vCPUs (Intel Xeon).", "single points in r²SCAN, HSE06, DD-PBE0, HISS, with the search for lower states, in our DFT code (162 atoms): 3,157 s on 32 vCPUs (Intel Xeon).", "single points in HSE06, with the search for lower states, in our DFT code (162 atoms): 38 s on one H100."]}